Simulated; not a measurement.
{"fragment": "SiH2N(CH3)2", "formula": "SiC2H8N", "face": "TaSi₂(10-12)", "about": "Part of a network of reactions for the thermal atomic layer deposition of TaSi2 on itself. The slab was cut from the crystal at rev-vdW-DF2's lattice (a = 4.800, c = 6.586 Å), and is 7.6 Å thick, with its lowest 52% of atoms held and Si outermost. In rev-vdW-DF2 it had the lowest surface energy of 24 endings of 6 low-index faces that aren't polar, each in its smallest cell, at chemical potentials midway between those of the film's equilibria with its two neighbouring solids. In rev-vdW-DF2's tests of this slab with Cl, CO and an adatom, a finer k-mesh than the energies' moved an energy of adsorption by up to 0.009 eV (0.6%), a wider cell (where the site was the same) by 0.01 eV (0.7%), and more held layers by 0.06 eV (3.8%), where the percentages are of those energies' mean size.", "method": "Plane-wave PAW DFT. rev-vdW-DF2 made the structures and vibrations, from starts that learned potentials proposed, and r²SCAN+rVV10, optB88-vdW and RPBE are single points on those structures. optB88-vdW is close kin to rev-vdW-DF2, so their agreement shows little, and RPBE has no dispersion, so it binds large fragments too weakly. A star marks what is adsorbed. Each fragment is alone in its cell on a clean face, where a film that grows is crowded and rough. Energies are electronic, with no zero-point energy unless they say so. The slab is Ta27Si60, with its lowest 45 atoms held, in a cell of 1.53 nm² by 25 Å, with a dipole correction. Its k-mesh is 2×2 shifted for structures and 3×3 shifted for energies, which are extrapolated from a Gaussian smearing of 0.2 eV. Each energy had a search for lower electronic states. rev-vdW-DF2's also tested for a magnet, and the other methods have spin only where it found one. Free molecules and solids were relaxed in rev-vdW-DF2 too, in cells and meshes of their own, and each method has one cutoff for them and the slab. Atoms count as bonded within 1.22 times the sum of their covalent radii plus 0.1 Å, and hollows of different stacking aren't told apart. Wavenumbers are with the slab held still, so by the reduced mass the stretch of a bond to one of its atoms is too low, by up to about half where that atom is much the lighter.", "search": "The learned potential PET-MAD relaxed 112 starts, which were made by docking it at random sites. It then tried 64 changes to the lowest. Another learned potential relaxed 144 more starts. DFT relaxed 5 of the proposed structures.", "known_errors": ["Against 9 binding energies of H, O and small molecules on Ru, Rh and Ir, derived from measurements, the mean absolute error was 0.33 eV (29% of the mean size) in rev-vdW-DF2, 0.49 (43%) in r²SCAN+rVV10, 0.33 (29%) in optB88-vdW and 0.29 (25%) in RPBE. In rev-vdW-DF2, all of them were too strong. RPBE's error is mostly that of NH₃ and two alkanes, which it binds too weakly or not at all. In rev-vdW-DF2, 7 differences between them of over 0.2 eV (0.61 on average) were 25% off, and 100% had the right sign. So rev-vdW-DF2 missed our pass mark (0.2 eV and 25%, with differences under 50% off and 85% right in sign). Trends between faces are barely tested. No measured case had a halogen, a precursor or a large ligand, or was on Mo or a compound.", "A random 75 early fragments were searched again, about three times as hard and from another seed. In rev-vdW-DF2 that found a state over 0.1 eV lower (3% of a mean formation energy) in 6 of them, by at most 0.8 eV. The larger ones among them had had about 50 to 65 starts on PET-MAD, where later ones have 112."], "first_starts_that_became_something_else_on_PET-MAD": {"SiHN(CH3)2* + H*": 4}, "formation_energy_eV": {"reaction": "2 CH4(g) + NH3(g) + SiH4(g) → SiH2N(CH3)2* + 3.5 H2(g)", "rev-vdW-DF2": -0.11, "r²SCAN+rVV10": -0.02, "optB88-vdW": -0.09, "RPBE": 1.39, "range": "1.50 eV, 373% of their mean size (0.09 eV without RPBE)", "signs": "differ, but only by RPBE's"}, "in_rev-vdW-DF2": {"bonded": "N to 1 Si; Si to 1 Si and 1 Ta", "bonds_to_the_slab_Å": {"N5–Si(s)": [1.92], "Si10–Ta(s)": [2.64], "Si10–Si(s)": [2.64]}, "own_bonds_Å": {"C1–N5": 1.49, "N5–C6": 1.48, "N5–Si10": 1.94, "Si10–H11": 1.5, "Si10–H12": 1.5}, "bader_charge_e": -0.43, "bader_charges_e": {"C1": 0.28, "N5": -1.51, "C6": 0.29, "Si10": 1.64}, "work_function_eV": {"clean": 4.94, "with_it": 4.33}, "d_band_centre_of_the_bonded_atoms_when_clean_eV": 0.62, "largest_move_of_a_slab_atom_Å": 0.18, "poses_and_their_eV_above_it_on_the_structures_mesh": [["N to 1 Si; Si to 1 Si and 1 Ta", 0.0], ["N to 1 Si; Si to 1 Si and 2 Ta; H to 1 Ta", 0.15], ["N to 1 Si; Si to 2 Si and 2 Ta; H to 1 Ta", 0.16], ["N to 1 Si; Si to 1 Si and 2 Ta; H to 1 Ta", 0.23], ["N to 1 Si; Si to 2 Si and 2 Ta; H to 1 Ta", 0.37]], "structure_Å": "C1 0.00 0.00 2.47; H2 -0.09 0.26 3.54; H3 -0.96 0.20 1.97; H4 0.24 -1.07 2.36; N5 1.08 0.82 1.86; C6 2.37 0.55 2.54; H7 2.63 -0.51 2.42; H8 2.28 0.80 3.61; H9 3.16 1.16 2.09; Si10 0.54 2.67 1.66; H11 1.87 3.31 1.94; H12 -0.28 2.85 2.91; Si(s) 1.02 0.72 -0.05; Ta(s) -0.53 2.73 -0.75"}, "run_times": ["a search for a fragment's poses with the learned potential PET-MAD (99 atoms): 496 s on 16 vCPUs (AMD EPYC).", "relaxations with a learned potential, and not DFT (99 atoms): 24 s on one shared H100.", "rev-vdW-DF2 relaxation of a slab, 6 runs (87 to 99 atoms): 36 to 196 s each on 16 vCPUs (AMD EPYC).", "rev-vdW-DF2 single point on a slab, with a search for lower electronic states, 3 runs (87 to 99 atoms): 24 to 328 s each on 16 vCPUs (AMD EPYC).", "r²SCAN+rVV10 single point on a slab, with a search for lower electronic states, 2 runs (87 to 99 atoms): 135 to 327 s each on 16 vCPUs (AMD EPYC).", "optB88-vdW single point on a slab, with a search for lower electronic states, 2 runs (87 to 99 atoms): 43 to 115 s each on 16 vCPUs (AMD EPYC).", "RPBE single point on a slab, with a search for lower electronic states, 2 runs (87 to 99 atoms): 48 to 59 s each on 16 vCPUs (AMD EPYC).", "rev-vdW-DF2 force constants of an adsorbate by finite differences in the DFT code, 2 runs (99 atoms): 1,170 to 1,226 s each on 16 vCPUs (AMD EPYC)."]}